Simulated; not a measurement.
{"title": "Selective deposition: binding and first reactions of HfCl₄ [hafnium tetrachloride] on hydroxylated hexagonal La₂O₃(0001), with 10.0 OH per nm²", "notation": "A star marks what is bound to the surface.", "series": [{"series": "Selective deposition: HfCl₄ [hafnium tetrachloride] on each surface", "what_changes": "the surface"}, {"series": "Selective deposition: each precursor on hydroxylated hexagonal La₂O₃(0001), with 10.0 OH per nm²", "what_changes": "the precursor"}], "method": {"slab": "The slab was cut from the bulk crystal, with 2 layers of five planes, of which the lowest is held. Water was split on it, at places that were sought with the learned potential PET-MAD and ranked in r²SCAN+rVV10. Its top layer is an oxyhydroxide, with one OH in twelve buried. Its back is bare and relaxed. For this record DFT relaxed all but the 45 held atoms of the slab's 108 (La₃₆H₁₂O₆₀), in a periodic cell of 11.79 by 11.79 Å at 120° (1.20 nm²) that is 30 Å high.", "dft": "Plane-wave PAW DFT, with a cutoff of 540 eV (around which the plane waves fade out), the Γ point alone, Gaussian smearing of 0.01 eV and a dipole correction. Each gas is one molecule in a box, at the same cutoff. Structures were converged on r²SCAN+rVV10's own forces, to 0.03 eV/Å unless a doubt says otherwise, by our optimiser, in which a learned potential only chooses the next point. Each energy is then a single point with a search for lower electronic states, magnetic ones included. The values in HSE06-D3(BJ), optB88-vdW, rev-vdW-DF2 and ωB97M-V are such single points on r²SCAN+rVV10's structures, and not those methods' own minima or saddles.", "search_for_poses": "Poses of the whole molecule were proposed by the learned potential PET-MAD-S 1.6.0 and another learned potential, from 208 starts and by brief heating. DFT relaxed 7 of the lowest. The bound state is the lowest that stayed whole, of those and of the reactions' own starts, and a lower one may exist.", "search_for_reactions": "The sorts of reaction were chosen by rule, from the molecule's groups and the face's sites. Each was searched with the potential PET-MAD (PET-MAD-S 1.6, learned from r²SCAN without spin), with D3(BJ) added, from many docked starts at a few sites of each kind and from the lowest poses, by climbing from half-made bonds and by driving them. A second search with a learned potential proposed further paths. DFT followed the likeliest paths of the likeliest sorts, going by their tops and by how firmly their products are held. A product is its own path's, and a lower one may lie at another site. A saddle has a negative curvature in DFT, and was followed down on both sides. No barrier was searched for between the gas, the bound state and a path's own start. A lower path, or another reaction altogether, may exist.", "warnings": "The optimiser's points go through the program's interface for dynamics, which can warn of a trajectory's energy whenever the search jumps to an unrelated structure. A real change of electronic state at a given structure shows against its single point, and is then listed as a doubt.", "states": "All of these are r²SCAN+rVV10's, unless a key names another method. An atom's number is its place in the cell, and a bonded neighbour is any atom within about 1.3 times the sum of the covalent radii, which at a saddle can be a mere contact. Energies count from the surface before the step, with any arriving gas far away. An imaginary wavenumber is from DFT's curvature along a direction that the optimiser's model gave, so its size is a lower limit. A slab's gap and edges are those of the whole thin slab at its k-points, surface states and underside included, so they aren't the material's own. Where a molecule has no bound empty level, its LUMO is a state of its box. The dipole is the whole cell's, and is positive where its positive end is on top. Lists of vibrations hold the other atoms still, and so can give a smaller imaginary one. Positions are those of the molecule and the atoms that hold it, with the vacuum along +z."}, "known_errors": ["This method's transition states missed our check against measurements: r²SCAN+rVV10 put 18 of 19, mostly of small molecules on silicon and metals, lower against the gas than experiments do, and was off by 0.38 eV on average (76% of their mean size, or 3.7 decades in a rate at 250 °C), and rev-vdW-DF2 by 0.30 eV (59%). A second check judged r²SCAN+rVV10's mean errors by pass marks that we fixed beforehand. Its measurements are mostly of small molecules, and its desorptions mostly of weakly bound ones, near 200 K. The 55 free-energy barriers to desorption from metals were 22% off, mostly too high, which passes, but is no better than guessing one value for all (rev-vdW-DF2 was 30% off, mostly too low, and misses). Without Au and Ag r²SCAN+rVV10's error is 32%, which would miss. The 31 on bare oxides and graphite were 18% off, which passes (rev-vdW-DF2 was 29% off, and misses). The 20 prefactors of desorption were 1.5 decades off, mostly too high, which only just passes, but is no better than guessing one value for all. The 16 free-energy barriers to a first reaction on metals were 26% off, mostly too low, which misses (rev-vdW-DF2 was 26% off, mostly too low, and misses). The 14 free-energy barriers to a layer's decomposition on metals were 51% off, mostly too high, which misses, and is no better than guessing one value for all (rev-vdW-DF2 was 50% off, and misses). The worst was four times too high, in a perfect layer that left its fragments no free site, and 3 more layers gave no value. The 10 chances that a precursor reacts at a collision were 4.2 decades off, too high in 8, which misses, and is no better than guessing one value for all (rev-vdW-DF2 was 4.0 decades off, too high in 8, and misses). About half of those references are our estimates from the dose that saturates a face, whereas the calculation is for its best site. The 12 chances that H₂ or CH₄ reacts at a collision with a metal were 1.6 decades off, too high in 12, which passes (rev-vdW-DF2 was 1.0 decades off, too high in 10, and passes). The 43 full layers' densities were 27% off, which misses. On metals the outcome was right for 42 of 43 molecules that react on heating, and 18 of 27 that leave whole, which misses. Another 5 of its slowest cases hadn't ended. No rate was checked for a precursor of Mo, Ru or Hf, on a native oxide, or for any precursor on a layer.", "In r²SCAN+rVV10, 39 bound states moved by 0.02 eV on average (1% of the binding), and by 0.2 eV at most. The tops of 34 fastest reactions moved by 0.11 eV (11% of the barrier): four were lower by 0.1 to 0.5 eV, and three were higher, the worst by 0.8 and 1.2 eV. Once a slower reaction's top fell by 0.5 eV, which made it the fastest. Both searches share their potentials and their rules for sites, so they can miss the same path.", "Outside the rates, energies are electronic ones, extrapolated to no smearing, with no zero-point, thermal or entropy terms and no spin–orbit coupling. They hold for this slab and coverage, and the slab's size wasn't varied for this case.", "The face is one ideal slab, without steps, defects or impurities other than any that its description names, and it carries one such molecule in each cell.", "These are calculated steps on ideal slabs, and no forecast of whether or where a film grows, even where the methods agree. A rule that we built on such steps called 22 of 50 published cases of selective deposition rightly (44%), where always saying “no selectivity” gets 25.", "The La₂O₃ slab isn't in its lowest form. The values here count from the slab as it was prepared, unless they say otherwise. We didn't test whether a state has taken a lower form."], "doubts": ["The ending has many forms. This is the lowest that a search found in this cell, and an adsorbate may bring about a lower one.", "Some of these results are doubtful; see the notes after them."], "binding": {"value": {"quantity": "adsorption energy, which is negative where it binds. With its sign turned it's the barrier to desorption, if none lies in the way of adsorption", "eV": {"r²SCAN+rVV10": -3.93, "HSE06-D3(BJ)": -4.25, "optB88-vdW": -3.64, "rev-vdW-DF2": -3.44, "ωB97M-V": -4.02}, "agreement": "The slab's 5 methods with dispersion agree on the sign, and span 0.81 eV, or 21% of r²SCAN+rVV10's value."}, "relaxed_poses_above_the_lowest_in_r²SCAN+rVV10_eV": "0.00, 0.27, 0.29, 0.46, 0.46, 0.47, 0.48. These are the relaxations' own energies, before any search for a lower magnetic state.", "held_by": "2 bonds between its Hf and the face's O, 3 bonds between its Cl and the face's La and 4 hydrogen bonds between its Cl and the face's H", "shortest_distances_Å": {"its Hf to the face's O": 1.97, "its Cl to the face's La": 3.15, "its Cl to the face's H": 2.24}, "its_most_stretched_bond": "Hf–Cl, by 11%", "states": {"the surface alone": {"bonded_neighbours_Å": {"O87": "H108 0.96, La78 2.47, La79 2.52, La75 2.63", "O91": "H94 0.96, La76 2.47, La79 2.61, La75 2.83"}, "bader_charges_e": {"O87": -1.29, "O91": -1.31}, "gap_eV": {"r²SCAN+rVV10": 3.76, "HSE06-D3(BJ)": 4.39}, "band_edges_from_the_vacuum_eV": {"r²SCAN+rVV10": {"highest_filled": -4.61, "lowest_empty": -0.85}, "HSE06-D3(BJ)": {"highest_filled": -5.22, "lowest_empty": -0.83}}, "dipole_e_Å": 0.69}, "the free molecule": {"bonded_neighbours_Å": {"Hf109": "Cl113 2.30, Cl110 2.30, Cl112 2.30, Cl111 2.30"}, "bader_charges_e": {"Hf109": 2.39}, "homo_lumo_gap_eV": {"r²SCAN+rVV10": 5.88, "HSE06-D3(BJ)": 6.82}}, "the bound molecule": {"bonded_neighbours_Å": {"O87": "Hf109 1.97, La75 2.51, La78 2.58, La79 2.67", "O91": "H94 0.97, Hf109 2.15, La79 2.53, La76 2.70", "Hf109": "O87 1.97, O91 2.15, Cl113 2.44, Cl111 2.45, Cl112 2.49, Cl110 2.56"}, "bader_charges_e": {"O87": -1.34, "O91": -1.32, "Hf109": 2.56, "sum over the atoms from the gas": -0.33}, "gap_eV": {"r²SCAN+rVV10": 4.08, "HSE06-D3(BJ)": 5.11}, "dipole_e_Å": -0.67}}, "vibrations": {"method": "r²SCAN+rVV10, harmonic, with imaginary wavenumbers written as negative", "moving_atoms": "H4Cl4HfO3", "zero_point_energy_less_the_reactants_eV": 0.11, "wavenumbers_per_cm": [3693, 3625, 2892, 2460, 1659, 1104, 1091, 929, 834, 659, 623, 604, 587, 428, 370, 358, 337, 304, 287, 276, 267, 258, 235, 229, 161, 150, 148, 142, 121, 116, 96, 80, 69, 65, 51, 26]}, "positions_Å": "La73 8.05 4.57 15.97; La75 1.95 1.24 15.68; La76 0.07 4.61 16.18; La78 5.78 0.82 15.79; La79 3.78 4.67 15.70; O87 3.93 2.26 16.85; O91 2.28 4.20 17.68; H94 2.07 4.87 18.35; Hf109 3.59 2.83 18.71; Cl110 5.60 4.37 18.35; Cl111 2.94 4.28 20.57; Cl112 1.62 1.31 18.82; Cl113 5.03 1.31 19.94"}, "reactions": [{"sort": "scission of its Hf–Cl bond", "equation": "HfCl₄ → HfCl₃* + Cl*", "reacting_bonds": {"where_the_path's_search_began": "with the molecule's Hf brought to an OH bonded to two La, and its Cl to a La atom bonded to seven O", "bonds_to_form": ["Hf109–O101", "Cl112–La75"], "bonds_to_break": ["Hf109–Cl112"]}, "outcome": "One saddle was found on the path.", "doubts": ["Some of these results are doubtful; see the notes after them."], "values": [{"quantity": "barrier, from the bound molecule to the highest saddle", "eV": {"r²SCAN+rVV10": 0.74, "HSE06-D3(BJ)": 0.69, "optB88-vdW": 0.73, "rev-vdW-DF2": 0.71, "ωB97M-V": 0.75}, "agreement": "The slab's 5 methods with dispersion span 0.06 eV, or 8% of r²SCAN+rVV10's value."}, {"quantity": "energy of the highest saddle, from the reactants apart", "eV": {"r²SCAN+rVV10": -3.19, "HSE06-D3(BJ)": -3.56, "optB88-vdW": -2.91, "rev-vdW-DF2": -2.73, "ωB97M-V": -3.27}, "agreement": "The slab's 5 methods with dispersion agree on the sign, and span 0.83 eV, or 26% of r²SCAN+rVV10's value."}, {"quantity": "reaction energy with all the products on the surface, from the reactants apart", "eV": {"r²SCAN+rVV10": -4.13, "HSE06-D3(BJ)": -4.56, "optB88-vdW": -3.84, "rev-vdW-DF2": -3.65, "ωB97M-V": -4.25}, "agreement": "The slab's 5 methods with dispersion agree on the sign, and span 0.91 eV, or 22% of r²SCAN+rVV10's value."}], "notes": ["In the potential, 1 of the 16 paths that were found reached the product with no saddle."], "states": [{"state": "the path's start", "is": "a minimum", "energy_eV": -3.47, "lengths_Å": {"Hf109–O101": 2.16, "Cl112–La75": 5.12, "Hf109–Cl112": 2.57}, "bonded_neighbours_Å": {"La75": "O82 2.34, O70 2.38, O89 2.45, O69 2.53, O91 2.57, O87 2.63, O65 2.95", "O101": "H104 0.96, Hf109 2.16, La80 2.48, La78 2.49", "Hf109": "O88 2.10, O93 2.13, O101 2.16, Cl111 2.36, Cl112 2.57, Cl110 2.68, Cl113 2.76", "Cl112": "Hf109 2.57"}, "bader_charges_e": {"La75": 2.14, "O101": -1.3, "Hf109": 2.62, "Cl112": -0.73, "sum over the atoms from the gas": -0.25}, "gap_eV": {"r²SCAN+rVV10": 4.23, "HSE06-D3(BJ)": 5.26}, "dipole_e_Å": -1.0, "other_bonds_since_the_reactants": "La74–Cl113, La76–Cl113, O88–Hf109 and O93–Hf109 formed, and La74–O88 and Hf109–Cl113 parted"}, {"state": "the saddle", "is": "a saddle", "energy_eV": -3.19, "lengths_Å": {"Hf109–O101": 2.08, "Cl112–La75": 4.55, "Hf109–Cl112": 3.61}, "angles_deg": {"Cl112–Hf109–O101": 56, "Hf109–Cl112–La75": 89}, "imaginary_wavenumber_per_cm": 27, "bonded_neighbours_Å": {"La75": "O82 2.33, O70 2.37, O89 2.40, O69 2.54, O91 2.60, O87 2.62, O65 3.05", "O101": "H104 0.99, Hf109 2.08, La78 2.62, La80 2.63", "Hf109": "O101 2.08, O88 2.11, O93 2.13, Cl111 2.35, Cl110 2.51, Cl113 2.56", "Cl112": "none"}, "bader_charges_e": {"La75": 2.14, "O101": -1.33, "Hf109": 2.62, "Cl112": -0.76, "sum over the atoms from the gas": -0.24}, "gap_eV": {"r²SCAN+rVV10": 4.24, "HSE06-D3(BJ)": 5.23}, "dipole_e_Å": -1.05, "other_bonds_since_the_reactants": "La74–Cl113, La76–Cl113, O88–Hf109 and O93–Hf109 formed, and La74–O88 parted"}, {"state": "the path's end", "is": "a minimum", "energy_eV": -4.13, "lengths_Å": {"Hf109–O101": 2.1, "Cl112–La75": 2.97, "Hf109–Cl112": 4.44}, "bonded_neighbours_Å": {"La75": "O82 2.32, O89 2.46, O70 2.46, O69 2.47, O87 2.60, O91 2.77, Cl112 2.97", "O101": "H104 0.99, Hf109 2.10, La80 2.58, La78 2.62", "Hf109": "O101 2.10, O93 2.13, O88 2.17, Cl110 2.40, Cl111 2.41, Cl113 2.45", "Cl112": "La75 2.97"}, "bader_charges_e": {"La75": 2.12, "O101": -1.33, "Hf109": 2.62, "Cl112": -0.75, "sum over the atoms from the gas": -0.23}, "gap_eV": {"r²SCAN+rVV10": 4.22, "HSE06-D3(BJ)": 5.2}, "dipole_e_Å": -0.99, "other_bonds_since_the_reactants": "O88–Hf109 and O93–Hf109 formed, and La74–O88 parted"}], "vibrations_at_its_top": {"method": "r²SCAN+rVV10, harmonic, with imaginary wavenumbers written as negative", "moving_atoms": "H5Cl4HfO3", "zero_point_energy_less_the_reactants_eV": 0.06, "wavenumbers_per_cm": [3739, 3733, 3252, 2981, 2912, 1075, 1007, 925, 900, 858, 757, 712, 678, 527, 512, 475, 447, 428, 365, 355, 349, 331, 286, 262, 254, 247, 224, 190, 157, 143, 113, 92, 86, 80, 73, 66, 53, 36, -13]}, "positions_Å": {"the saddle": "O65 -0.05 -0.06 14.07; O69 3.71 0.18 14.40; O70 2.62 3.24 14.32; La74 8.16 -2.18 15.75; La75 1.99 1.46 15.76; La76 -0.02 4.78 16.43; La78 5.86 0.70 15.77; La80 3.65 -2.21 15.73; O82 0.00 2.61 15.36; O87 4.27 2.28 16.77; O88 4.73 -3.24 17.84; O89 1.65 -0.79 16.51; O91 1.87 3.49 17.38; O93 7.15 -0.74 17.53; O101 4.47 -0.55 17.60; H104 3.63 -0.49 18.12; Hf109 5.72 -1.66 18.82; Cl110 6.26 0.51 19.96; Cl111 5.22 -2.54 20.95; Cl112 2.16 -1.33 19.35; Cl113 7.50 -3.48 18.57", "the path's end": "O69 3.68 0.23 14.45; O70 2.56 3.27 14.30; La75 2.05 1.44 15.86; La78 5.87 0.76 15.76; La80 3.69 -2.20 15.80; O82 0.03 2.46 15.34; O87 4.31 2.37 16.75; O88 5.46 -3.17 17.59; O89 1.65 -0.88 16.57; O91 1.91 3.79 17.32; O93 7.15 -0.70 17.49; O101 4.50 -0.53 17.59; H104 3.80 -0.02 18.07; Hf109 5.79 -1.49 18.92; Cl110 6.08 0.55 20.15; Cl111 3.99 -2.48 20.19; Cl112 2.17 1.08 18.81; Cl113 7.77 -2.65 19.77"}, "notes_on_the_results": {"doubts": ["By the path's start, La74–Cl113, La76–Cl113, O88–Hf109 and O93–Hf109 formed, and Hf109–Cl113 parted too. The energies include that."]}}, {"sort": "exchange of its Cl with the face's O–H", "equation": "O–H* + HfCl₄ → O–HfCl₃* + HCl", "reacting_bonds": {"where_the_path's_search_began": "at an OH bonded to three La, with the proton of a neighbour, an OH bonded to two La", "bonds_to_form": ["H104–Cl110", "Hf109–O87"], "bonds_to_break": ["O101–H104"], "pairs_that_the_search_drew_together": ["H108–O101"], "bonds_free_to_break_or_stay": ["Hf109–Cl110", "O87–H108"]}, "outcome": "One saddle was found on the path.", "doubts": ["Some of these results are doubtful; see the notes after them."], "values": [{"quantity": "barrier, from the bound molecule to the highest saddle", "eV": {"r²SCAN+rVV10": 1.45, "HSE06-D3(BJ)": 1.51, "optB88-vdW": 1.33, "rev-vdW-DF2": 1.35, "ωB97M-V": 1.39}, "agreement": "The slab's 5 methods with dispersion span 0.18 eV, or 12% of r²SCAN+rVV10's value."}, {"quantity": "energy of the highest saddle, from the reactants apart", "eV": {"r²SCAN+rVV10": -2.48, "HSE06-D3(BJ)": -2.75, "optB88-vdW": -2.31, "rev-vdW-DF2": -2.09, "ωB97M-V": -2.63}, "agreement": "The slab's 5 methods with dispersion agree on the sign, and span 0.66 eV, or 27% of r²SCAN+rVV10's value."}, {"quantity": "reaction energy with all the products on the surface, from the reactants apart", "eV": {"r²SCAN+rVV10": -2.73, "HSE06-D3(BJ)": -2.96, "optB88-vdW": -2.52, "rev-vdW-DF2": -2.33, "ωB97M-V": -2.74}, "agreement": "The slab's 5 methods with dispersion agree on the sign, and span 0.63 eV, or 23% of r²SCAN+rVV10's value."}, {"quantity": "reaction energy with the by-product in the gas, from the reactants apart", "eV": {"r²SCAN+rVV10": -2.14, "HSE06-D3(BJ)": -2.43, "optB88-vdW": -2.0, "rev-vdW-DF2": -1.85, "ωB97M-V": -2.29}, "agreement": "The slab's 5 methods with dispersion agree on the sign, and span 0.58 eV, or 27% of r²SCAN+rVV10's value."}, {"quantity": "desorption energy of the by-product, which includes the surface's relaxation afterwards, with no barrier searched for", "eV": {"r²SCAN+rVV10": 0.58, "HSE06-D3(BJ)": 0.53, "optB88-vdW": 0.53, "rev-vdW-DF2": 0.48, "ωB97M-V": 0.46}, "agreement": "The slab's 5 methods with dispersion agree on the sign, and span 0.12 eV, or 21% of r²SCAN+rVV10's value."}], "states": [{"state": "the saddle", "is": "a saddle", "energy_eV": -2.48, "lengths_Å": {"H104–Cl110": 1.28, "Hf109–O87": 2.01, "O101–H104": 3.48, "H108–O101": 0.96, "Hf109–Cl110": 3.14, "O87–H108": 2.71}, "angles_deg": {"O101–H104–Cl110": 73, "Hf109–Cl110–H104": 92, "Cl110–Hf109–O87": 90, "H108–O87–Hf109": 86}, "imaginary_wavenumber_per_cm": 147, "bonded_neighbours_Å": {"O87": "Hf109 2.01, La78 2.50, La75 2.57, La79 2.59", "O101": "H108 0.96, La78 2.41, La80 2.41", "H104": "Cl110 1.28", "H108": "O101 0.96", "Hf109": "O91 1.88, O87 2.01, Cl111 2.44, Cl112 2.50, Cl113 2.51, Cl110 3.14", "Cl110": "H104 1.28, Hf109 3.14"}, "bader_charges_e": {"O87": -1.36, "O101": -1.3, "H104": 0.33, "H108": 0.56, "Hf109": 2.49, "Cl110": -0.32}, "gap_eV": {"r²SCAN+rVV10": 4.3, "HSE06-D3(BJ)": 5.24}, "dipole_e_Å": -0.44, "other_bonds_since_the_reactants": "La75–Cl113, La79–Cl112, O82–H94 and O91–Hf109 formed, and La55–O82, O65–La77, La75–O91 and O91–H94 parted"}, {"state": "the path's end", "is": "a minimum", "energy_eV": -2.73, "lengths_Å": {"H104–Cl110": 1.39, "Hf109–O87": 1.96, "O101–H104": 4.22, "H108–O101": 0.96, "Hf109–Cl110": 3.07, "O87–H108": 2.85}, "bonded_neighbours_Å": {"O87": "Hf109 1.96, La78 2.51, La75 2.58, La79 2.59", "O101": "H108 0.96, La80 2.40, La78 2.40", "H104": "Cl110 1.39", "H108": "O101 0.96", "Hf109": "O91 1.88, O87 1.96, Cl113 2.49, Cl112 2.51, Cl111 2.55, Cl110 3.07", "Cl110": "H104 1.39, Hf109 3.07"}, "bader_charges_e": {"O87": -1.34, "O101": -1.3, "H104": 0.4, "H108": 0.57, "Hf109": 2.48, "Cl110": -0.51}, "gap_eV": {"r²SCAN+rVV10": 4.3, "HSE06-D3(BJ)": 5.32}, "dipole_e_Å": -0.51, "other_bonds_since_the_reactants": "La75–Cl113, La79–Cl112, O82–H94 and O91–Hf109 formed, and La55–O82, O65–La77, La75–O91 and O91–H94 parted"}, {"state": "the surface after the step", "is": "a minimum", "lengths_Å": {"Hf109–O87": 1.99, "H108–O101": 0.96, "O87–H108": 2.76}, "bonded_neighbours_Å": {"O87": "Hf109 1.99, La78 2.51, La75 2.56, La79 2.59", "O101": "H108 0.96, La78 2.41, La80 2.45", "H108": "O101 0.96", "Hf109": "O91 1.88, O87 1.99, Cl111 2.42, Cl113 2.50, Cl112 2.51"}, "bader_charges_e": {"O87": -1.36, "O101": -1.3, "H108": 0.55, "Hf109": 2.48}, "gap_eV": {"r²SCAN+rVV10": 4.3, "HSE06-D3(BJ)": 5.32}, "band_edges_from_the_vacuum_eV": {"r²SCAN+rVV10": {"highest_filled": -6.71, "lowest_empty": -2.42}, "HSE06-D3(BJ)": {"highest_filled": -7.36, "lowest_empty": -2.04}}, "dipole_e_Å": -0.64, "other_bonds_since_the_reactants": "La75–Cl113, La79–Cl112, O82–H94 and O91–Hf109 formed, and La55–O82, O65–La77, La75–O91 and O91–H94 parted"}], "notes_on_the_results": {"doubts": ["By the path's start, O65–La81 formed, and La81–O102 and O91–H94 parted too. The energies include that.", "By the saddle, O65–La77 parted too. The energies include that.", "At the saddle none of the step's own bonds is clearly forming or breaking: each is either well beyond a bond's length or little changed by the unstable mode, in which H104 moves most. So it's either a very loose saddle or that of another motion on the way, such as a group's turning. Values that rest on it are this path's, and a better path may lie lower."]}}], "rates": {"about": "Rates are by transition-state theory, from each named method's energies on r²SCAN+rVV10's structures, with a value for each temperature. The spread is the range of the methods' logarithms. rev-vdW-DF2 and optB88-vdW are close kin, so their agreement shows little. Gases are ideal, with their translation, rigid rotation, symmetry number and spin. Calculated vibrations are r²SCAN+rVV10's harmonic ones, of the whole molecule and of the surface's light atoms that it engages. A small imaginary one counts as real, and any under 50 cm⁻¹ is raised to that. Every site is taken to cover 0.2 nm², to match the calculated one, to ignore its neighbours and to trap each molecule that strikes it while it's empty. Desorption follows from that by detailed balance. “At once” marks a constant over kT/h, about 10¹³ s⁻¹, where this theory fails and no spread is given. A reaction's rate is how fast an unreacted site is converted for good, if that were its only reaction. A product can fall back until its by-product leaves, or until a further step uses it up, which is assumed to take a second. Only the time that a site spends unreacted is counted, so a rate can exceed that step's. The rate includes the wait for a molecule, so it can't exceed the collisions, and methods that all reach that limit may still differ on the barrier. Tunnelling, other conformers and a weakly bound molecule's free gliding are left out, so the spread isn't the whole error. These are single steps on an ideal face, and not rates of growth.", "celsius": [150, 250, 350, 450], "gas_pressure_Pa": 10, "log10_collisions_with_a_site_per_second": [4.2, 4.1, 4.1, 4.0], "the_whole_molecule": {"vibrations": "calculated", "entropy_of_adsorption_J_per_mol_K_at_250_C_and_1_bar": -212, "desorption": {"log10_prefactor_per_second_at_250_C": 19.0, "arrhenius_activation_energy_eV_at_250_C": {"r²SCAN+rVV10": 3.82, "rev-vdW-DF2": 3.33, "optB88-vdW": 3.53, "HSE06-D3(BJ)": 4.14, "ωB97M-V": 3.91}, "log10_rate_constant_per_second": {"r²SCAN+rVV10": [-26.5, -17.8, -11.9, -7.7], "rev-vdW-DF2": [-20.7, -13.1, -8.0, -4.3], "optB88-vdW": [-23.1, -15.0, -9.6, -5.6], "HSE06-D3(BJ)": [-30.4, -20.9, -14.5, -9.9], "ωB97M-V": [-27.6, -18.7, -12.7, -8.3], "spread": [9.7, 7.8, 6.5, 5.6]}}, "log10_share_of_sites_taken_if_it_did_not_react": {"r²SCAN+rVV10": [0.0, 0.0, 0.0, 0.0], "rev-vdW-DF2": [0.0, 0.0, 0.0, 0.0], "optB88-vdW": [0.0, 0.0, 0.0, 0.0], "HSE06-D3(BJ)": [0.0, 0.0, 0.0, 0.0], "ωB97M-V": [0.0, 0.0, 0.0, 0.0], "spread": [0.0, 0.0, 0.0, 0.0]}}, "reactions": [{"equation": "HfCl₄ → HfCl₃* + Cl*", "note": "By r²SCAN+rVV10 at 150 °C its product mostly falls back, so its rate rests on the assumed further step, and would be higher if that is quicker.", "vibrations": "calculated", "over_its_transition_state_from_the_bound_molecule": {"log10_prefactor_per_second_at_250_C": 12.9, "arrhenius_activation_energy_eV_at_250_C": {"r²SCAN+rVV10": 0.71, "rev-vdW-DF2": 0.69, "optB88-vdW": 0.71, "HSE06-D3(BJ)": 0.67, "ωB97M-V": 0.73}, "log10_rate_constant_per_second": {"r²SCAN+rVV10": [4.4, 6.0, 7.1, 7.9], "rev-vdW-DF2": [4.7, 6.2, 7.3, 8.1], "optB88-vdW": [4.5, 6.1, 7.2, 8.0], "HSE06-D3(BJ)": [4.9, 6.4, 7.4, 8.2], "ωB97M-V": [4.2, 5.9, 7.0, 7.8], "spread": [0.7, 0.5, 0.4, 0.4]}}, "log10_reverse_rate_constant_per_second": {"r²SCAN+rVV10": [0.9, 3.0, 4.4, 5.4], "rev-vdW-DF2": [1.2, 3.2, 4.6, 5.6], "optB88-vdW": [1.1, 3.2, 4.5, 5.5], "HSE06-D3(BJ)": [0.3, 2.5, 4.0, 5.0], "ωB97M-V": [0.5, 2.7, 4.1, 5.2], "spread": [0.9, 0.7, 0.6, 0.6]}, "log10_rate_of_first_reaching_its_product_per_site_per_second": {"r²SCAN+rVV10": [4.0, 4.1, 4.1, 4.0], "rev-vdW-DF2": [4.0, 4.1, 4.1, 4.0], "optB88-vdW": [4.0, 4.1, 4.1, 4.0], "HSE06-D3(BJ)": [4.1, 4.1, 4.1, 4.0], "ωB97M-V": [3.9, 4.1, 4.1, 4.0], "spread": [0.2, 0.0, 0.0, 0.0]}, "log10_rate_per_site_per_second_if_it_were_the_only_reaction": {"r²SCAN+rVV10": [3.3, 3.0, 2.7, 2.5], "rev-vdW-DF2": [3.3, 2.9, 2.7, 2.5], "optB88-vdW": [3.3, 2.9, 2.6, 2.4], "HSE06-D3(BJ)": [4.0, 3.7, 3.4, 3.1], "ωB97M-V": [3.5, 3.1, 2.8, 2.6], "spread": [0.7, 0.8, 0.8, 0.7]}}, {"equation": "O–H* + HfCl₄ → O–HfCl₃* + HCl", "vibrations": "calculated", "over_its_transition_state_from_the_bound_molecule": {"log10_prefactor_per_second_at_250_C": 14.7, "arrhenius_activation_energy_eV_at_250_C": {"r²SCAN+rVV10": 1.4, "rev-vdW-DF2": 1.3, "optB88-vdW": 1.28, "HSE06-D3(BJ)": 1.46, "ωB97M-V": 1.34}, "log10_rate_constant_per_second": {"r²SCAN+rVV10": [-1.9, 1.2, 3.4, 5.0], "rev-vdW-DF2": [-0.8, 2.2, 4.2, 5.7], "optB88-vdW": [-0.5, 2.4, 4.4, 5.8], "HSE06-D3(BJ)": [-2.6, 0.7, 2.9, 4.6], "ωB97M-V": [-1.2, 1.8, 3.9, 5.4], "spread": [2.1, 1.7, 1.5, 1.2]}}, "log10_reverse_rate_constant_per_second": {"r²SCAN+rVV10": [10.1, 10.8, 11.3, 11.6], "rev-vdW-DF2": [10.2, 10.9, 11.3, 11.7], "optB88-vdW": [10.6, 11.2, 11.6, 11.9], "HSE06-D3(BJ)": [10.5, 11.1, 11.5, 11.8], "ωB97M-V": [11.8, 12.2, 12.4, 12.6], "spread": [1.7, 1.4, 1.1, 1.0]}, "desorption_of_its_by_product": {"log10_prefactor_per_second_at_250_C": 15.3, "arrhenius_activation_energy_eV_at_250_C": {"r²SCAN+rVV10": 0.54, "rev-vdW-DF2": 0.44, "optB88-vdW": 0.49, "HSE06-D3(BJ)": 0.49, "ωB97M-V": 0.42}, "log10_rate_constant_per_second": {"r²SCAN+rVV10": [8.8, 10.1, 10.9, 11.5], "rev-vdW-DF2": [10.0, 11.0, 11.7, 12.2], "optB88-vdW": [9.5, 10.6, 11.3, 11.9], "HSE06-D3(BJ)": [9.4, 10.5, 11.3, 11.8], "ωB97M-V": [10.3, 11.3, 11.9, 12.4], "spread": [1.5, 1.2, 1.0, 0.9]}}, "log10_chance_that_a_colliding_molecule_reacts_before_it_leaves": {"r²SCAN+rVV10": [0.0, 0.0, 0.0, 0.0], "rev-vdW-DF2": [0.0, 0.0, 0.0, 0.0], "optB88-vdW": [0.0, 0.0, 0.0, 0.0], "HSE06-D3(BJ)": [0.0, 0.0, 0.0, 0.0], "ωB97M-V": [0.0, 0.0, 0.0, 0.0], "spread": [0.0, 0.0, 0.0, 0.0]}, "log10_rate_per_site_per_second_if_it_were_the_only_reaction": {"r²SCAN+rVV10": [-3.3, 0.4, 2.9, 3.9], "rev-vdW-DF2": [-1.2, 1.9, 3.8, 4.0], "optB88-vdW": [-1.6, 1.7, 3.7, 4.0], "HSE06-D3(BJ)": [-3.7, 0.0, 2.5, 3.8], "ωB97M-V": [-2.7, 0.9, 3.2, 4.0], "spread": [2.5, 1.9, 1.3, 0.2]}}]}, "notes_on_the_results": {"doubts": ["The face has rearranged under the bound molecule, in that 1 of its La–O and 1 of its O–H bonds parted. The binding includes that, and no barrier to it was searched for."]}, "run_times": ["placing of the adsorbate's starts, by geometry alone: 3 s on 4 vCPUs (Intel Xeon).", "relaxations with a learned potential, and not DFT, 2 runs (113 atoms): 1 to 33 s each on one shared H100.", "anneals by molecular dynamics, and relaxations with a learned potential, and not DFT, 3 runs (111 to 113 atoms): 47 to 86 s each on one shared H100.", "search for poses with the learned potential PET-MAD-S 1.6.0 and D3 (113 atoms): 1,148 s on 16 vCPUs (Intel Xeon).", "r²SCAN+rVV10 relaxation, with the learned potential PET-MAD choosing the steps, 15 runs (108 to 113 atoms): 67 to 363 s each on 16 vCPUs (AMD EPYC, Intel Xeon).", "r²SCAN+rVV10 single point, with a search for lower electronic states, 16 runs (108 to 113 atoms): 94 to 378 s each on 16 vCPUs (AMD EPYC, Intel Xeon).", "r²SCAN+rVV10 relaxation of a molecule in the DFT code, with the learned potential PET-MAD choosing the steps, 2 runs (2 to 5 atoms): 19 to 41 s each on 8 vCPUs (AMD EPYC, Intel Xeon).", "r²SCAN+rVV10 single point of a molecule in the DFT code, with a search for lower electronic states, 2 runs (2 to 5 atoms): 35 to 41 s each on 8 vCPUs (AMD EPYC, Intel Xeon).", "search for the step's paths with the learned potential PET-MAD and D3(BJ), 2 runs (113 atoms): 3,566 to 3,870 s each on 16 vCPUs (Intel Xeon).", "first guesses at the step's saddles with the learned potential PET-MAD and D3(BJ), 2 runs (113 atoms): 343 to 441 s each on 16 vCPUs (AMD EPYC, Intel Xeon).", "searches for saddles and their ends with a learned potential, and not DFT, 6 runs (113 atoms): 32 to 390 s each on one shared H100.", "turning groups about their bonds, with no energies, 2 runs: 2 to 3 s each on 4 vCPUs (Intel Xeon).", "checks of the proposed structures with the learned potential PET-MAD and D3(BJ), 2 runs (113 atoms): 503 to 2,206 s each on 8 vCPUs (AMD EPYC).", "r²SCAN+rVV10 search for saddles and their ends in the DFT code, with the learned potential PET-MAD choosing the steps, 2 runs (113 atoms): 908 to 1,573 s each on 32 vCPUs (AMD EPYC, Intel Xeon).", "rev-vdW-DF2 single point of a molecule in the DFT code, with a search for lower electronic states, 2 runs (2 to 5 atoms): 24 to 25 s each on 8 vCPUs (AMD EPYC, Intel Xeon).", "optB88-vdW single point of a molecule in the DFT code, with a search for lower electronic states, 2 runs (2 to 5 atoms): 19 to 25 s each on 8 vCPUs (AMD EPYC, Intel Xeon).", "HSE06-D3(BJ) single point of a molecule in the DFT code, with a search for lower electronic states, 2 runs (2 to 5 atoms): 21 to 31 s each on 8 vCPUs (AMD EPYC, Intel Xeon).", "ωB97M-V single point of a molecule in the DFT code, with a search for lower electronic states, 2 runs (2 to 5 atoms): 52 to 54 s each on 8 vCPUs (AMD EPYC, Intel Xeon).", "rev-vdW-DF2 single point, with a search for lower electronic states, 2 runs (108 to 113 atoms): 138 to 183 s each on 16 vCPUs (Intel Xeon).", "optB88-vdW single point, with a search for lower electronic states, 2 runs (108 to 113 atoms): 137 to 161 s each on 16 vCPUs (Intel Xeon).", "HSE06-D3(BJ) single point, with a search for lower electronic states, 2 runs (108 to 113 atoms): 441 to 580 s each on 16 vCPUs (Intel Xeon).", "ωB97M-V single point, with a search for lower electronic states, 2 runs (108 to 113 atoms): 839 to 1,636 s each on 16 vCPUs (AMD EPYC, Intel Xeon).", "rev-vdW-DF2 single points on 3 structures in the DFT code, with a search for lower electronic states (113 atoms): 390 s on 16 vCPUs (Intel Xeon).", "optB88-vdW single points on 3 structures in the DFT code, with a search for lower electronic states (113 atoms): 598 s on 16 vCPUs (Intel Xeon).", "HSE06-D3(BJ) single points on 3 structures in the DFT code, with a search for lower electronic states (113 atoms): 2,071 s on 16 vCPUs (Intel Xeon).", "ωB97M-V single points on 3 structures in the DFT code, with a search for lower electronic states (113 atoms): 3,249 s on 16 vCPUs (AMD EPYC).", "rev-vdW-DF2 single points on 4 structures in the DFT code, with a search for lower electronic states (113 atoms): 979 s on 16 vCPUs (Intel Xeon).", "optB88-vdW single points on 4 structures in the DFT code, with a search for lower electronic states (113 atoms): 699 s on 16 vCPUs (Intel Xeon).", "HSE06-D3(BJ) single points on 4 structures in the DFT code, with a search for lower electronic states (113 atoms): 3,213 s on 16 vCPUs (Intel Xeon).", "ωB97M-V single points on 4 structures in the DFT code, with a search for lower electronic states (113 atoms): 10,464 s on 16 vCPUs (Intel Xeon).", "r²SCAN+rVV10 force constants by finite differences in the DFT code, 11 runs (108 to 113 atoms): 440 to 1,888 s each on 16 vCPUs (AMD EPYC, Intel Xeon).", "r²SCAN+rVV10 force constants by finite differences in the DFT code, 2 runs (2 to 5 atoms): 74 to 127 s each on 8 vCPUs (AMD EPYC, Intel Xeon)."]}